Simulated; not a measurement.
{"material": "amorphous Ca₀.₆Sr₀.₄O₁ on GaN", "family": "amorphous insulators on GaN and silicon carbide", "design": {"channel": "GaN", "host": "Ca", "guest": "Sr", "share": 0.4, "nitrogen": 0}, "what": "one periodic stack of partly crystallised Ca₀.₆Sr₀.₄O₁ and GaN(0001), with two interfaces", "formula": "Ca33Ga120Sr22H18N120O64", "method": "Quenched from the melt with the learned potential PET-MAD, and partly relaxed in r²SCAN with the channel's inner planes held. The barriers use this stack's line-up, HSE06 edges for the channel, and dielectric-dependent PBE0 edges for the vibrating glass. The channel is two mirrored halves, whose backs are capped with hydrogen and face each other across a gap.", "check_against_measurements": {"summary": "Barriers for holes were compared with 18 photoemission values from three groups, mostly of simple oxides on GaN. A change of insulator within one group's values was 0.63 eV off, against 1.03 eV for predicting no change, but among the metal oxides alone it was hardly better than predicting no change. Barriers for electrons failed the same check (1.6 eV off, no better than no change), and oxynitrides, the interface's own dipole and the other properties are unchecked.", "properties": {"barrier for holes": {"bar": "missed, with an error in a change of 0.63 eV, where 0.5 was allowed and predicting no change gives 1.03", "least_change_taken_as_resolved": "0.65 eV"}}, "failed": {"barrier for electrons": "an error in a change of 1.63 eV, against a bar of 0.50 and 1.60 for predicting no change"}}, "known_limit": "Against 12 measured cases on GaN and SiC, ten of this method's conduction edges were within about 0.8 eV, as often high as low. MgO's was about 3 eV too low, and that of an oxide of Al and Ti 1.5 eV too high. So a change in the barrier for electrons between insulators was no better than predicting none.", "caveats": ["By our own rule, a cell is partly crystallised if its cations' strongest Bragg peak is over half a perfect crystal's. Glassy ones have 0.15 to 0.4 of it, and some lie between.", "The hybrid's gaps of these glasses can miss those of real films by about 2 eV either way. Silica's is 9.9 eV against a measured 8.9 (Afanas'ev and Stesmans, 2000), and MgO's barriers on GaN are 2.3 eV for holes and 0.1 for electrons, against a measured 1.2 and 2.8 (Supardan and colleagues, 2019)."], "caution": "Some of these results are doubtful; see the notes after them.", "quench_ps": 13.8, "partly_crystallised": true, "strongest_bragg_peak_of_the_cations": 0.706, "barriers_ev": {"electrons": 1.191, "holes": 0.204}, "r2scan_gap_at_one_k_point_ev": 1.101, "largest_force_left_ev_angstrom": 0.099, "structure_from_learned_potential": {"lattice_angstrom": [[9.567, 5.524, 0.0], [-9.567, 5.524, 0.0], [0.0, 0.0, 51.62]], "sites_fractional": [["Ga", 0.9991, 0.4992, 0.537], ["Ga", 0.1728, 0.8457, 0.5461], ["Ga", 0.9867, 0.9912, 0.5456], ["Ga", 0.1773, 0.3288, 0.5463], ["Ga", 0.3201, 0.659, 0.5458], ["Ga", 0.3353, 0.1669, 0.5362], ["Ga", 0.5015, 0.5099, 0.5462], ["Ga", 0.6668, 0.833, 0.537], ["Ga", 0.513, 0.9962, 0.546], ["Ga", 0.6524, 0.3229, 0.5452], ["Ga", 0.8454, 0.6614, 0.5455], ["Ga", 0.8407, 0.1809, 0.546], ["N", 0.163, 0.6739, 0.5311], ["N", 0.3462, 0.0025, 0.5313], ["N", 0.1599, 0.1559, 0.5313], ["N", 0.3328, 0.5005, 0.532], ["N", 0.4925, 0.8224, 0.5311], ["N", 0.4974, 0.3415, 0.5306], ["N", 0.6772, 0.6683, 0.532], ["N", 0.8305, 0.0076, 0.531], ["N", 0.6689, 0.1664, 0.5317], ["N", 0.8246, 0.4876, 0.5307], ["N", 0.0021, 0.8341, 0.532], ["N", 0.0129, 0.3369, 0.5311], ["Ga", 0.1681, 0.6694, 0.493], ["Ga", 0.335, 0.998, 0.493], ["Ga", 0.1637, 0.1655, 0.493], ["Ga", 0.3331, 0.5, 0.4942], ["Ga", 0.4971, 0.832, 0.4929], ["Ga", 0.5019, 0.3366, 0.4927], ["Ga", 0.668, 0.6648, 0.4933], ["Ga", 0.8348, 0.0029, 0.4929], ["Ga", 0.6671, 0.1665, 0.4941], ["Ga", 0.8306, 0.4984, 0.4927], ["Ga", 0.0005, 0.8336, 0.4941], ["Ga", 0.0017, 0.3319, 0.493], ["N", 0.0, 0.5, 0.4808], ["N", 0.1667, 0.8333, 0.4808], ["N", 0.0, 0.0, 0.4808], ["N", 0.1667, 0.3333, 0.4808], ["N", 0.3333, 0.6667, 0.4808], ["N", 0.3333, 0.1667, 0.4808], ["N", 0.5, 0.5, 0.4808], ["N", 0.6667, 0.8333, 0.4808], ["N", 0.5, 0.0, 0.4808], ["N", 0.6667, 0.3333, 0.4808], ["N", 0.8333, 0.6667, 0.4808], ["N", 0.8333, 0.1667, 0.4808], ["Ga", 0.0, 0.5, 0.4429], ["Ga", 0.1667, 0.8333, 0.4429], ["Ga", 0.0, 0.0, 0.4429], ["Ga", 0.1667, 0.3333, 0.4429], ["Ga", 0.3333, 0.6667, 0.4429], ["Ga", 0.3333, 0.1667, 0.4429], ["Ga", 0.5, 0.5, 0.4429], ["Ga", 0.6667, 0.8333, 0.4429], ["Ga", 0.5, 0.0, 0.4429], ["Ga", 0.6667, 0.3333, 0.4429], ["Ga", 0.8333, 0.6667, 0.4429], ["Ga", 0.8333, 0.1667, 0.4429], ["N", 0.1667, 0.6667, 0.4305], ["N", 0.3333, 1.0, 0.4305], ["N", 0.1667, 0.1667, 0.4305], ["N", 0.3333, 0.5, 0.4305], ["N", 0.5, 0.8333, 0.4305], ["N", 0.5, 0.3333, 0.4305], ["N", 0.6667, 0.6667, 0.4305], ["N", 0.8333, 1.0, 0.4305], ["N", 0.6667, 0.1667, 0.4305], ["N", 0.8333, 0.5, 0.4305], ["N", 0.0, 0.8333, 0.4305], ["N", 1.0, 0.3333, 0.4305], ["Ga", 0.1667, 0.6667, 0.3926], ["Ga", 0.3333, 1.0, 0.3926], ["Ga", 0.1667, 0.1667, 0.3926], ["Ga", 0.3333, 0.5, 0.3926], ["Ga", 0.5, 0.8333, 0.3926], ["Ga", 0.5, 0.3333, 0.3926], ["Ga", 0.6667, 0.6667, 0.3926], ["Ga", 0.8333, 1.0, 0.3926], ["Ga", 0.6667, 0.1667, 0.3926], ["Ga", 0.8333, 0.5, 0.3926], ["Ga", 0.0, 0.8333, 0.3926], ["Ga", 1.0, 0.3333, 0.3926], ["N", 0.0, 0.5, 0.3802], ["N", 0.1667, 0.8333, 0.3802], ["N", 0.0, 0.0, 0.3802], ["N", 0.1667, 0.3333, 0.3802], ["N", 0.3333, 0.6667, 0.3802], ["N", 0.3333, 0.1667, 0.3802], ["N", 0.5, 0.5, 0.3802], ["N", 0.6667, 0.8333, 0.3802], ["N", 0.5, 0.0, 0.3802], ["N", 0.6667, 0.3333, 0.3802], ["N", 0.8333, 0.6667, 0.3802], ["N", 0.8333, 0.1667, 0.3802], ["Ga", 0.0, 0.5, 0.3423], ["Ga", 0.1667, 0.8333, 0.3423], ["Ga", 0.0, 0.0, 0.3423], ["Ga", 0.1667, 0.3333, 0.3423], ["Ga", 0.3333, 0.6667, 0.3423], ["Ga", 0.3333, 0.1667, 0.3423], ["Ga", 0.5, 0.5, 0.3423], ["Ga", 0.6667, 0.8333, 0.3423], ["Ga", 0.5, 0.0, 0.3423], ["Ga", 0.6667, 0.3333, 0.3423], ["Ga", 0.8333, 0.6667, 0.3423], ["Ga", 0.8333, 0.1667, 0.3423], ["N", 0.1667, 0.6667, 0.3299], ["N", 0.3333, 1.0, 0.3299], ["N", 0.1667, 0.1667, 0.3299], ["N", 0.3333, 0.5, 0.3299], ["N", 0.5, 0.8333, 0.3299], ["N", 0.5, 0.3333, 0.3299], ["N", 0.6667, 0.6667, 0.3299], ["N", 0.8333, 1.0, 0.3299], ["N", 0.6667, 0.1667, 0.3299], ["N", 0.8333, 0.5, 0.3299], ["N", 0.0, 0.8333, 0.3299], ["N", 1.0, 0.3333, 0.3299], ["H", 0.3333, 1.0, 0.3101], ["H", 0.1667, 0.1667, 0.3101], ["H", 0.3333, 0.5, 0.3101], ["H", 0.5, 0.8333, 0.3101], ["H", 0.6667, 0.6667, 0.3101], ["H", 0.6667, 0.1667, 0.3101], ["H", 0.8333, 0.5, 0.3101], ["H", 0.0, 0.8333, 0.3101], ["H", 1.0, 0.3333, 0.3101], ["Ga", 0.0022, 0.5014, 0.9983], ["Ga", 0.1722, 0.8329, 0.0066], ["Ga", 0.011, 0.0108, 0.9989], ["Ga", 0.1732, 0.3422, 0.9959], ["Ga", 0.3399, 0.6893, 0.9985], ["Ga", 0.3368, 0.1632, 0.9972], ["Ga", 0.4972, 0.5026, 0.0073], ["Ga", 0.6679, 0.8305, 0.9977], ["Ga", 0.5214, 0.0119, 0.9988], ["Ga", 0.6685, 0.3511, 0.9975], ["Ga", 0.8361, 0.6677, 0.0074], ["Ga", 0.8104, 0.1571, 0.9983], ["N", 0.1665, 0.6646, 0.014], ["N", 0.3419, 0.0001, 0.0118], ["N", 0.1771, 0.1775, 0.0114], ["N", 0.3345, 0.5143, 0.0115], ["N", 0.5111, 0.842, 0.0126], ["N", 0.4966, 0.3345, 0.0123], ["N", 0.6692, 0.6672, 0.0141], ["N", 0.8354, 0.0005, 0.0104], ["N", 0.667, 0.1872, 0.0138], ["N", 0.8387, 0.5035, 0.0133], ["N", 0.004, 0.8373, 0.0129], ["N", 0.9951, 0.327, 0.009], ["Ga", 0.1664, 0.6643, 0.0513], ["Ga", 0.3373, 0.0026, 0.0504], ["Ga", 0.1692, 0.1696, 0.0492], ["Ga", 0.3302, 0.5012, 0.0503], ["Ga", 0.5013, 0.8345, 0.0499], ["Ga", 0.5, 0.3309, 0.0505], ["Ga", 0.6667, 0.6685, 0.0522], ["Ga", 0.8334, 0.0005, 0.0491], ["Ga", 0.6672, 0.1692, 0.0505], ["Ga", 0.8336, 0.4971, 0.051], ["Ga", 0.0011, 0.8358, 0.0518], ["Ga", 0.9989, 0.3312, 0.0484], ["N", 0.0, 0.5, 0.0627], ["N", 0.1667, 0.8333, 0.0627], ["N", 0.0, 0.0, 0.0627], ["N", 0.1667, 0.3333, 0.0627], ["N", 0.3333, 0.6667, 0.0627], ["N", 0.3333, 0.1667, 0.0627], ["N", 0.5, 0.5, 0.0627], ["N", 0.6667, 0.8333, 0.0627], ["N", 0.5, 0.0, 0.0627], ["N", 0.6667, 0.3333, 0.0627], ["N", 0.8333, 0.6667, 0.0627], ["N", 0.8333, 0.1667, 0.0627], ["Ga", 0.0, 0.5, 0.1006], ["Ga", 0.1667, 0.8333, 0.1006], ["Ga", 0.0, 0.0, 0.1006], ["Ga", 0.1667, 0.3333, 0.1006], ["Ga", 0.3333, 0.6667, 0.1006], ["Ga", 0.3333, 0.1667, 0.1006], ["Ga", 0.5, 0.5, 0.1006], ["Ga", 0.6667, 0.8333, 0.1006], ["Ga", 0.5, 0.0, 0.1006], ["Ga", 0.6667, 0.3333, 0.1006], ["Ga", 0.8333, 0.6667, 0.1006], ["Ga", 0.8333, 0.1667, 0.1006], ["N", 0.1667, 0.6667, 0.113], ["N", 0.3333, 1.0, 0.113], ["N", 0.1667, 0.1667, 0.113], ["N", 0.3333, 0.5, 0.113], ["N", 0.5, 0.8333, 0.113], ["N", 0.5, 0.3333, 0.113], ["N", 0.6667, 0.6667, 0.113], ["N", 0.8333, 1.0, 0.113], ["N", 0.6667, 0.1667, 0.113], ["N", 0.8333, 0.5, 0.113], ["N", 0.0, 0.8333, 0.113], ["N", 1.0, 0.3333, 0.113], ["Ga", 0.1667, 0.6667, 0.1509], ["Ga", 0.3333, 1.0, 0.1509], ["Ga", 0.1667, 0.1667, 0.1509], ["Ga", 0.3333, 0.5, 0.1509], ["Ga", 0.5, 0.8333, 0.1509], ["Ga", 0.5, 0.3333, 0.1509], ["Ga", 0.6667, 0.6667, 0.1509], ["Ga", 0.8333, 1.0, 0.1509], ["Ga", 0.6667, 0.1667, 0.1509], ["Ga", 0.8333, 0.5, 0.1509], ["Ga", 0.0, 0.8333, 0.1509], ["Ga", 1.0, 0.3333, 0.1509], ["N", 0.0, 0.5, 0.1633], ["N", 0.1667, 0.8333, 0.1633], ["N", 0.0, 0.0, 0.1633], ["N", 0.1667, 0.3333, 0.1633], ["N", 0.3333, 0.6667, 0.1633], ["N", 0.3333, 0.1667, 0.1633], ["N", 0.5, 0.5, 0.1633], ["N", 0.6667, 0.8333, 0.1633], ["N", 0.5, 0.0, 0.1633], ["N", 0.6667, 0.3333, 0.1633], ["N", 0.8333, 0.6667, 0.1633], ["N", 0.8333, 0.1667, 0.1633], ["Ga", 0.0, 0.5, 0.2013], ["Ga", 0.1667, 0.8333, 0.2013], ["Ga", 0.0, 0.0, 0.2013], ["Ga", 0.1667, 0.3333, 0.2013], ["Ga", 0.3333, 0.6667, 0.2013], ["Ga", 0.3333, 0.1667, 0.2013], ["Ga", 0.5, 0.5, 0.2013], ["Ga", 0.6667, 0.8333, 0.2013], ["Ga", 0.5, 0.0, 0.2013], ["Ga", 0.6667, 0.3333, 0.2013], ["Ga", 0.8333, 0.6667, 0.2013], ["Ga", 0.8333, 0.1667, 0.2013], ["N", 0.1667, 0.6667, 0.2137], ["N", 0.3333, 1.0, 0.2137], ["N", 0.1667, 0.1667, 0.2137], ["N", 0.3333, 0.5, 0.2137], ["N", 0.5, 0.8333, 0.2137], ["N", 0.5, 0.3333, 0.2137], ["N", 0.6667, 0.6667, 0.2137], ["N", 0.8333, 1.0, 0.2137], ["N", 0.6667, 0.1667, 0.2137], ["N", 0.8333, 0.5, 0.2137], ["N", 0.0, 0.8333, 0.2137], ["N", 1.0, 0.3333, 0.2137], ["H", 0.3333, 1.0, 0.2334], ["H", 0.1667, 0.1667, 0.2334], ["H", 0.3333, 0.5, 0.2334], ["H", 0.5, 0.8333, 0.2334], ["H", 0.6667, 0.6667, 0.2334], ["H", 0.6667, 0.1667, 0.2334], ["H", 0.8333, 0.5, 0.2334], ["H", 0.0, 0.8333, 0.2334], ["H", 1.0, 0.3333, 0.2334], ["O", 0.4973, 0.2238, 0.8537], ["Ca", 0.6732, 0.1715, 0.6023], ["O", 0.4313, 0.0724, 0.6264], ["Ca", 0.9894, 0.4975, 0.8818], ["O", 0.7834, 0.7412, 0.6255], ["O", 0.5004, 0.104, 0.6968], ["Sr", 0.8993, 0.9477, 0.7749], ["O", 0.3119, 0.1439, 0.8014], ["O", 0.1976, 0.7399, 0.6895], ["O", 0.4121, 0.9784, 0.9148], ["O", 0.6108, 0.48, 0.6634], ["O", 0.8933, 0.894, 0.8596], ["Sr", 0.4464, 0.3732, 0.8249], ["O", 0.4344, 0.0519, 0.7522], ["Ca", 0.2478, 0.6325, 0.7763], ["O", 0.0182, 0.5354, 0.9644], ["O", 0.107, 0.6854, 0.9121], ["Ca", 0.7091, 0.8748, 0.6035], ["O", 0.8767, 0.2459, 0.5794], ["Ca", 0.683, 0.7598, 0.8842], ["O", 0.419, 0.6452, 0.9121], ["Sr", 0.0198, 0.8374, 0.7168], ["O", 0.4723, 0.7643, 0.7423], ["O", 0.4661, 0.362, 0.7401], ["O", 0.3343, 0.7603, 0.9665], ["Ca", 0.1013, 0.7125, 0.826], ["Ca", 0.8607, 0.5855, 0.6561], ["O", 0.7957, 0.7205, 0.7423], ["O", 0.7586, 0.9529, 0.9084], ["Sr", 0.5484, 0.6012, 0.7682], ["O", 0.2143, 0.2987, 0.5799], ["O", 0.8416, 0.4216, 0.6881], ["Ca", 0.8702, 0.541, 0.9356], ["Sr", 0.9037, 0.2775, 0.6562], ["O", 0.8674, 0.1098, 0.6919], ["O", 0.6611, 0.0652, 0.9714], ["Sr", 0.3155, 0.7743, 0.8837], ["Sr", 0.7658, 0.7065, 0.826], ["O", 0.6505, 0.4825, 0.7952], ["Ca", 0.6201, 0.6787, 0.6552], ["O", 0.0554, 0.0051, 0.9658], ["Sr", 0.6755, 0.5032, 0.6031], ["O", 0.0373, 0.1815, 0.8004], ["O", 0.1334, 0.7298, 0.7474], ["Sr", 0.2347, 0.952, 0.6587], ["O", 0.2221, 0.3798, 0.9615], ["Sr", 0.71, 0.8691, 0.7182], ["Ca", 0.2239, 0.9407, 0.7745], ["Ca", 0.3909, 0.0342, 0.8285], ["O", 0.5834, 0.2819, 0.5783], ["O", 0.2589, 0.6374, 0.5796], ["Ca", 0.0148, 0.1697, 0.6035], ["O", 0.5198, 0.5573, 0.5803], ["O", 0.8113, 0.7772, 0.6845], ["O", 0.1447, 0.0526, 0.6908], ["O", 0.7804, 0.0635, 0.7492], ["O", 0.0087, 0.8286, 0.802], ["O", 0.4381, 0.7071, 0.6326], ["Ca", 0.1006, 0.0526, 0.8268], ["Sr", 0.5789, 0.2532, 0.659], ["Ca", 0.3475, 0.4624, 0.8806], ["O", 0.6749, 0.4156, 0.9645], ["Ca", 0.0027, 0.5083, 0.6032], ["Ca", 0.2283, 0.2688, 0.7715], ["O", 0.9238, 0.9617, 0.5791], ["Ca", 0.0126, 0.8049, 0.8816], ["Sr", 0.6686, 0.4341, 0.8762], ["O", 0.1129, 0.427, 0.6306], ["O", 0.9157, 0.6085, 0.8566], ["Sr", 0.8894, 0.5986, 0.774], ["O", 0.5573, 0.566, 0.8591], ["O", 0.7649, 0.6561, 0.9137], ["Ca", 0.9998, 0.83, 0.6041], ["Ca", 0.3493, 0.1498, 0.7205], ["O", 0.2186, 0.9066, 0.8569], ["Ca", 0.5632, 0.2859, 0.7683], ["Ca", 0.2071, 0.5716, 0.9412], ["Ca", 0.3571, 0.8466, 0.6033], ["O", 0.1045, 0.3636, 0.7406], ["O", 0.8892, 0.6268, 0.5782], ["Ca", 0.2251, 0.1947, 0.9407], ["O", 0.3636, 0.1359, 0.9633], ["O", 0.0512, 0.5147, 0.7998], ["Ca", 0.317, 0.1308, 0.8822], ["O", 0.7821, 0.3746, 0.7474], ["O", 0.5557, 0.9637, 0.5792], ["Sr", 0.6817, 0.503, 0.7123], ["O", 0.1865, 0.5243, 0.8642], ["Sr", 0.9707, 0.0961, 0.8835], ["O", 0.3226, 0.4737, 0.7947], ["O", 0.3239, 0.8389, 0.8018], ["Ca", 0.2269, 0.9052, 0.9379], ["O", 0.8175, 0.0623, 0.6293], ["O", 0.7925, 0.386, 0.6283], ["Ca", 0.9355, 0.9834, 0.66], ["Ca", 0.0543, 0.171, 0.7169], ["Sr", 0.9272, 0.2899, 0.773], ["Ca", 0.7245, 0.1924, 0.7174], ["Ca", 0.3241, 0.5128, 0.6037], ["O", 0.1171, 0.0412, 0.6271], ["Ca", 0.2256, 0.6367, 0.6527], ["Sr", 0.0503, 0.5272, 0.7176], ["O", 0.1243, 0.0534, 0.7467], ["Sr", 0.5517, 0.8798, 0.9363], ["Sr", 0.8683, 0.877, 0.9376], ["Sr", 0.5396, 0.5352, 0.9384], ["Sr", 0.5624, 0.9292, 0.777], ["Ca", 0.3042, 0.1255, 0.5997], ["O", 0.6523, 0.7652, 0.9649], ["O", 0.7959, 0.3723, 0.9072], ["O", 0.1999, 0.2379, 0.8577], ["O", 0.0886, 0.7069, 0.6314], ["Ca", 0.3615, 0.8638, 0.7219], ["O", 0.2107, 0.9101, 0.5797], ["O", 0.1104, 0.0093, 0.9104], ["Ca", 0.1492, 0.4004, 0.8247], ["O", 0.6777, 0.8097, 0.7949], ["O", 0.4151, 0.3235, 0.9113], ["Sr", 0.5772, 0.2111, 0.9334]]}, "structure_after_r2scan": {"lattice_angstrom": [[9.567, 5.524, 0.0], [-9.567, 5.524, 0.0], [0.0, 0.0, 51.62]], "sites_fractional": [["Ga", 0.9986, 0.4985, 0.5378], ["Ga", 0.1688, 0.8443, 0.5455], ["Ga", 0.9836, 0.9881, 0.5455], ["Ga", 0.1735, 0.3258, 0.5465], ["Ga", 0.3183, 0.6573, 0.5458], ["Ga", 0.3347, 0.1659, 0.5374], ["Ga", 0.4994, 0.5082, 0.5464], ["Ga", 0.6672, 0.8334, 0.5382], ["Ga", 0.5088, 0.9934, 0.546], ["Ga", 0.6522, 0.3219, 0.5454], ["Ga", 0.8408, 0.6588, 0.5459], ["Ga", 0.8387, 0.1791, 0.5454], ["N", 0.162, 0.6732, 0.531], ["N", 0.3437, 0.0012, 0.5313], ["N", 0.1589, 0.1541, 0.5314], ["N", 0.3302, 0.498, 0.5321], ["N", 0.492, 0.8209, 0.5313], ["N", 0.4963, 0.3401, 0.5308], ["N", 0.6745, 0.6673, 0.5322], ["N", 0.8294, 0.0069, 0.5306], ["N", 0.666, 0.1639, 0.5317], ["N", 0.8245, 0.4869, 0.5308], ["N", 0.9977, 0.8307, 0.5317], ["N", 0.0113, 0.3362, 0.5311], ["Ga", 0.1677, 0.6692, 0.4932], ["Ga", 0.3351, 0.9985, 0.4932], ["Ga", 0.1638, 0.1652, 0.4934], ["Ga", 0.3328, 0.4996, 0.4945], ["Ga", 0.4974, 0.8317, 0.4933], ["Ga", 0.5014, 0.3363, 0.4931], ["Ga", 0.6678, 0.6651, 0.4937], ["Ga", 0.8342, 0.0026, 0.493], ["Ga", 0.6666, 0.1662, 0.4942], ["Ga", 0.8306, 0.4983, 0.4931], ["Ga", 0.9997, 0.8329, 0.4942], ["Ga", 0.0018, 0.3322, 0.4932], ["N", 0.0, 0.5, 0.4808], ["N", 0.1667, 0.8333, 0.4808], ["N", 0.0, 0.0, 0.4808], ["N", 0.1667, 0.3333, 0.4808], ["N", 0.3333, 0.6667, 0.4808], ["N", 0.3333, 0.1667, 0.4808], ["N", 0.5, 0.5, 0.4808], ["N", 0.6667, 0.8333, 0.4808], ["N", 0.5, 0.0, 0.4808], ["N", 0.6667, 0.3333, 0.4808], ["N", 0.8333, 0.6667, 0.4808], ["N", 0.8333, 0.1667, 0.4808], ["Ga", 0.0, 0.5, 0.4429], ["Ga", 0.1667, 0.8333, 0.4429], ["Ga", 0.0, 0.0, 0.4429], ["Ga", 0.1667, 0.3333, 0.4429], ["Ga", 0.3333, 0.6667, 0.4429], ["Ga", 0.3333, 0.1667, 0.4429], ["Ga", 0.5, 0.5, 0.4429], ["Ga", 0.6667, 0.8333, 0.4429], ["Ga", 0.5, 0.0, 0.4429], ["Ga", 0.6667, 0.3333, 0.4429], ["Ga", 0.8333, 0.6667, 0.4429], ["Ga", 0.8333, 0.1667, 0.4429], ["N", 0.1667, 0.6667, 0.4305], ["N", 0.3333, 1.0, 0.4305], ["N", 0.1667, 0.1667, 0.4305], ["N", 0.3333, 0.5, 0.4305], ["N", 0.5, 0.8333, 0.4305], ["N", 0.5, 0.3333, 0.4305], ["N", 0.6667, 0.6667, 0.4305], ["N", 0.8333, 1.0, 0.4305], ["N", 0.6667, 0.1667, 0.4305], ["N", 0.8333, 0.5, 0.4305], ["N", 0.0, 0.8333, 0.4305], ["N", 1.0, 0.3333, 0.4305], ["Ga", 0.1667, 0.6667, 0.3926], ["Ga", 0.3333, 1.0, 0.3926], ["Ga", 0.1667, 0.1667, 0.3926], ["Ga", 0.3333, 0.5, 0.3926], ["Ga", 0.5, 0.8333, 0.3926], ["Ga", 0.5, 0.3333, 0.3926], ["Ga", 0.6667, 0.6667, 0.3926], ["Ga", 0.8333, 1.0, 0.3926], ["Ga", 0.6667, 0.1667, 0.3926], ["Ga", 0.8333, 0.5, 0.3926], ["Ga", 0.0, 0.8333, 0.3926], ["Ga", 1.0, 0.3333, 0.3926], ["N", 0.0, 0.5, 0.3802], ["N", 0.1667, 0.8333, 0.3802], ["N", 0.0, 0.0, 0.3802], ["N", 0.1667, 0.3333, 0.3802], ["N", 0.3333, 0.6667, 0.3802], ["N", 0.3333, 0.1667, 0.3802], ["N", 0.5, 0.5, 0.3802], ["N", 0.6667, 0.8333, 0.3802], ["N", 0.5, 0.0, 0.3802], ["N", 0.6667, 0.3333, 0.3802], ["N", 0.8333, 0.6667, 0.3802], ["N", 0.8333, 0.1667, 0.3802], ["Ga", 0.0, 0.5, 0.3423], ["Ga", 0.1667, 0.8333, 0.3423], ["Ga", 0.0, 0.0, 0.3423], ["Ga", 0.1667, 0.3333, 0.3423], ["Ga", 0.3333, 0.6667, 0.3423], ["Ga", 0.3333, 0.1667, 0.3423], ["Ga", 0.5, 0.5, 0.3423], ["Ga", 0.6667, 0.8333, 0.3423], ["Ga", 0.5, 0.0, 0.3423], ["Ga", 0.6667, 0.3333, 0.3423], ["Ga", 0.8333, 0.6667, 0.3423], ["Ga", 0.8333, 0.1667, 0.3423], ["N", 0.1667, 0.6667, 0.3299], ["N", 0.3333, 1.0, 0.3299], ["N", 0.1667, 0.1667, 0.3299], ["N", 0.3333, 0.5, 0.3299], ["N", 0.5, 0.8333, 0.3299], ["N", 0.5, 0.3333, 0.3299], ["N", 0.6667, 0.6667, 0.3299], ["N", 0.8333, 1.0, 0.3299], ["N", 0.6667, 0.1667, 0.3299], ["N", 0.8333, 0.5, 0.3299], ["N", 0.0, 0.8333, 0.3299], ["N", 1.0, 0.3333, 0.3299], ["H", 0.3333, 1.0, 0.3101], ["H", 0.1667, 0.1667, 0.3101], ["H", 0.3333, 0.5, 0.3101], ["H", 0.5, 0.8333, 0.3101], ["H", 0.6667, 0.6667, 0.3101], ["H", 0.6667, 0.1667, 0.3101], ["H", 0.8333, 0.5, 0.3101], ["H", 0.0, 0.8333, 0.3101], ["H", 1.0, 0.3333, 0.3101], ["Ga", 0.9966, 0.4981, 0.9981], ["Ga", 0.1719, 0.8299, 0.0053], ["Ga", 0.0069, 0.0041, 0.9985], ["Ga", 0.1685, 0.3383, 0.9959], ["Ga", 0.335, 0.6835, 0.9985], ["Ga", 0.3333, 0.1615, 0.997], ["Ga", 0.4977, 0.5017, 0.006], ["Ga", 0.6615, 0.8275, 0.9972], ["Ga", 0.519, 0.0086, 0.9991], ["Ga", 0.6634, 0.3475, 0.9973], ["Ga", 0.8341, 0.6654, 0.0067], ["Ga", 0.8075, 0.1532, 0.9982], ["N", 0.162, 0.6605, 0.0139], ["N", 0.3405, 0.9984, 0.0116], ["N", 0.1717, 0.1726, 0.0111], ["N", 0.3328, 0.51, 0.0111], ["N", 0.5055, 0.8376, 0.0128], ["N", 0.4929, 0.332, 0.0125], ["N", 0.6682, 0.6667, 0.0139], ["N", 0.832, 0.9964, 0.0103], ["N", 0.6649, 0.1846, 0.0137], ["N", 0.8336, 0.4998, 0.0131], ["N", 0.0033, 0.834, 0.0129], ["N", 0.9919, 0.3246, 0.0092], ["Ga", 0.1658, 0.6642, 0.051], ["Ga", 0.3368, 0.002, 0.05], ["Ga", 0.1683, 0.1688, 0.0489], ["Ga", 0.3305, 0.501, 0.0499], ["Ga", 0.5007, 0.8339, 0.0499], ["Ga", 0.4995, 0.331, 0.0502], ["Ga", 0.6665, 0.6683, 0.0518], ["Ga", 0.8329, 0.9998, 0.0489], ["Ga", 0.6669, 0.1693, 0.0504], ["Ga", 0.8332, 0.4971, 0.0507], ["Ga", 0.0011, 0.8353, 0.0514], ["Ga", 0.9983, 0.3309, 0.0482], ["N", 0.0, 0.5, 0.0627], ["N", 0.1667, 0.8333, 0.0627], ["N", 0.0, 0.0, 0.0627], ["N", 0.1667, 0.3333, 0.0627], ["N", 0.3333, 0.6667, 0.0627], ["N", 0.3333, 0.1667, 0.0627], ["N", 0.5, 0.5, 0.0627], ["N", 0.6667, 0.8333, 0.0627], ["N", 0.5, 0.0, 0.0627], ["N", 0.6667, 0.3333, 0.0627], ["N", 0.8333, 0.6667, 0.0627], ["N", 0.8333, 0.1667, 0.0627], ["Ga", 0.0, 0.5, 0.1006], ["Ga", 0.1667, 0.8333, 0.1006], ["Ga", 0.0, 0.0, 0.1006], ["Ga", 0.1667, 0.3333, 0.1006], ["Ga", 0.3333, 0.6667, 0.1006], ["Ga", 0.3333, 0.1667, 0.1006], ["Ga", 0.5, 0.5, 0.1006], ["Ga", 0.6667, 0.8333, 0.1006], ["Ga", 0.5, 0.0, 0.1006], ["Ga", 0.6667, 0.3333, 0.1006], ["Ga", 0.8333, 0.6667, 0.1006], ["Ga", 0.8333, 0.1667, 0.1006], ["N", 0.1667, 0.6667, 0.113], ["N", 0.3333, 1.0, 0.113], ["N", 0.1667, 0.1667, 0.113], ["N", 0.3333, 0.5, 0.113], ["N", 0.5, 0.8333, 0.113], ["N", 0.5, 0.3333, 0.113], ["N", 0.6667, 0.6667, 0.113], ["N", 0.8333, 1.0, 0.113], ["N", 0.6667, 0.1667, 0.113], ["N", 0.8333, 0.5, 0.113], ["N", 0.0, 0.8333, 0.113], ["N", 1.0, 0.3333, 0.113], ["Ga", 0.1667, 0.6667, 0.1509], ["Ga", 0.3333, 1.0, 0.1509], ["Ga", 0.1667, 0.1667, 0.1509], ["Ga", 0.3333, 0.5, 0.1509], ["Ga", 0.5, 0.8333, 0.1509], ["Ga", 0.5, 0.3333, 0.1509], ["Ga", 0.6667, 0.6667, 0.1509], ["Ga", 0.8333, 1.0, 0.1509], ["Ga", 0.6667, 0.1667, 0.1509], ["Ga", 0.8333, 0.5, 0.1509], ["Ga", 0.0, 0.8333, 0.1509], ["Ga", 1.0, 0.3333, 0.1509], ["N", 0.0, 0.5, 0.1633], ["N", 0.1667, 0.8333, 0.1633], ["N", 0.0, 0.0, 0.1633], ["N", 0.1667, 0.3333, 0.1633], ["N", 0.3333, 0.6667, 0.1633], ["N", 0.3333, 0.1667, 0.1633], ["N", 0.5, 0.5, 0.1633], ["N", 0.6667, 0.8333, 0.1633], ["N", 0.5, 0.0, 0.1633], ["N", 0.6667, 0.3333, 0.1633], ["N", 0.8333, 0.6667, 0.1633], ["N", 0.8333, 0.1667, 0.1633], ["Ga", 0.0, 0.5, 0.2013], ["Ga", 0.1667, 0.8333, 0.2013], ["Ga", 0.0, 0.0, 0.2013], ["Ga", 0.1667, 0.3333, 0.2013], ["Ga", 0.3333, 0.6667, 0.2013], ["Ga", 0.3333, 0.1667, 0.2013], ["Ga", 0.5, 0.5, 0.2013], ["Ga", 0.6667, 0.8333, 0.2013], ["Ga", 0.5, 0.0, 0.2013], ["Ga", 0.6667, 0.3333, 0.2013], ["Ga", 0.8333, 0.6667, 0.2013], ["Ga", 0.8333, 0.1667, 0.2013], ["N", 0.1667, 0.6667, 0.2137], ["N", 0.3333, 1.0, 0.2137], ["N", 0.1667, 0.1667, 0.2137], ["N", 0.3333, 0.5, 0.2137], ["N", 0.5, 0.8333, 0.2137], ["N", 0.5, 0.3333, 0.2137], ["N", 0.6667, 0.6667, 0.2137], ["N", 0.8333, 1.0, 0.2137], ["N", 0.6667, 0.1667, 0.2137], ["N", 0.8333, 0.5, 0.2137], ["N", 0.0, 0.8333, 0.2137], ["N", 1.0, 0.3333, 0.2137], ["H", 0.3333, 1.0, 0.2334], ["H", 0.1667, 0.1667, 0.2334], ["H", 0.3333, 0.5, 0.2334], ["H", 0.5, 0.8333, 0.2334], ["H", 0.6667, 0.6667, 0.2334], ["H", 0.6667, 0.1667, 0.2334], ["H", 0.8333, 0.5, 0.2334], ["H", 0.0, 0.8333, 0.2334], ["H", 1.0, 0.3333, 0.2334], ["O", 0.4611, 0.2051, 0.853], ["Ca", 0.6706, 0.1643, 0.602], ["O", 0.4079, 0.0583, 0.6263], ["Ca", 0.9606, 0.4843, 0.8817], ["O", 0.7714, 0.7419, 0.6276], ["O", 0.4482, 0.0727, 0.6953], ["Sr", 0.8599, 0.9223, 0.7748], ["O", 0.2767, 0.1235, 0.8008], ["O", 0.1569, 0.7052, 0.6893], ["O", 0.3815, 0.9647, 0.9147], ["O", 0.5913, 0.4534, 0.6559], ["O", 0.8566, 0.8773, 0.8592], ["Sr", 0.4063, 0.3532, 0.8246], ["O", 0.3943, 0.0263, 0.7515], ["Ca", 0.2082, 0.6109, 0.777], ["O", 0.0004, 0.5282, 0.9641], ["O", 0.0789, 0.6729, 0.9119], ["Ca", 0.6692, 0.8509, 0.6062], ["O", 0.8722, 0.2442, 0.5786], ["Ca", 0.6487, 0.7441, 0.8844], ["O", 0.3951, 0.6365, 0.9116], ["Sr", 0.9806, 0.8072, 0.7174], ["O", 0.4334, 0.7399, 0.7415], ["O", 0.4259, 0.3364, 0.7398], ["O", 0.3186, 0.7497, 0.9669], ["Ca", 0.0647, 0.6921, 0.8262], ["Ca", 0.8299, 0.5556, 0.6587], ["O", 0.7547, 0.692, 0.7433], ["O", 0.7295, 0.9395, 0.9081], ["Sr", 0.5076, 0.5777, 0.7682], ["O", 0.2012, 0.2905, 0.5802], ["O", 0.7968, 0.3835, 0.6892], ["Ca", 0.8468, 0.5291, 0.9351], ["Sr", 0.8884, 0.2588, 0.6565], ["O", 0.827, 0.0696, 0.6905], ["O", 0.6568, 0.0536, 0.972], ["Sr", 0.2858, 0.7644, 0.8832], ["Sr", 0.7256, 0.6883, 0.8258], ["O", 0.6082, 0.4608, 0.7951], ["Ca", 0.5962, 0.6509, 0.6557], ["O", 0.0394, 0.9857, 0.9651], ["Sr", 0.6616, 0.4913, 0.605], ["O", 0.9989, 0.1585, 0.8002], ["O", 0.0954, 0.7022, 0.7475], ["Sr", 0.2154, 0.9385, 0.6595], ["O", 0.2081, 0.3725, 0.9613], ["Sr", 0.6709, 0.8397, 0.7179], ["Ca", 0.1845, 0.9175, 0.7744], ["Ca", 0.3555, 0.0146, 0.828], ["O", 0.5825, 0.2797, 0.5782], ["O", 0.2504, 0.6307, 0.5791], ["Ca", 0.9938, 0.1526, 0.6032], ["O", 0.5129, 0.5534, 0.5805], ["O", 0.7741, 0.7312, 0.6858], ["O", 0.0985, 0.0161, 0.6904], ["O", 0.7402, 0.0372, 0.7483], ["O", 0.969, 0.8057, 0.802], ["O", 0.4344, 0.6952, 0.6324], ["Ca", 0.0647, 0.0317, 0.8263], ["Sr", 0.5612, 0.2276, 0.6587], ["Ca", 0.3148, 0.4502, 0.88], ["O", 0.6581, 0.4095, 0.9646], ["Ca", 0.9953, 0.5018, 0.6042], ["Ca", 0.1871, 0.2476, 0.7705], ["O", 0.9093, 0.9499, 0.5782], ["Ca", 0.9753, 0.7884, 0.8811], ["Sr", 0.6377, 0.4173, 0.8746], ["O", 0.1029, 0.42, 0.6315], ["O", 0.882, 0.5909, 0.8567], ["Sr", 0.8478, 0.5709, 0.7753], ["O", 0.5249, 0.5492, 0.8591], ["O", 0.7413, 0.648, 0.9135], ["Ca", 0.9847, 0.8222, 0.6042], ["Ca", 0.3071, 0.1227, 0.7205], ["O", 0.1826, 0.8914, 0.8566], ["Ca", 0.5156, 0.258, 0.7692], ["Ca", 0.1894, 0.5652, 0.941], ["Ca", 0.3314, 0.8416, 0.6033], ["O", 0.0612, 0.3295, 0.7403], ["O", 0.8759, 0.6205, 0.5788], ["Ca", 0.2029, 0.184, 0.9403], ["O", 0.3473, 0.1343, 0.9629], ["O", 0.0099, 0.4902, 0.7998], ["Ca", 0.2816, 0.1168, 0.881], ["O", 0.7351, 0.3458, 0.7479], ["O", 0.5405, 0.9558, 0.5795], ["Sr", 0.6486, 0.4751, 0.7149], ["O", 0.1568, 0.5137, 0.8637], ["Sr", 0.9363, 0.0816, 0.8826], ["O", 0.2811, 0.4506, 0.7943], ["O", 0.2844, 0.8167, 0.8017], ["Ca", 0.1904, 0.8918, 0.9361], ["O", 0.7919, 0.0564, 0.6274], ["O", 0.7876, 0.3747, 0.6286], ["Ca", 0.9034, 0.9492, 0.6598], ["Ca", 0.0085, 0.1356, 0.7167], ["Sr", 0.8857, 0.2629, 0.773], ["Ca", 0.6777, 0.1628, 0.7179], ["Ca", 0.3131, 0.5044, 0.6038], ["O", 0.0946, 0.0293, 0.6274], ["Ca", 0.2179, 0.6287, 0.6527], ["Sr", 0.0136, 0.4983, 0.7181], ["O", 0.0848, 0.0268, 0.7466], ["Sr", 0.529, 0.8751, 0.936], ["Sr", 0.8434, 0.8684, 0.9373], ["Sr", 0.5143, 0.526, 0.9374], ["Sr", 0.5221, 0.9054, 0.7762], ["Ca", 0.2836, 0.1197, 0.6014], ["O", 0.6305, 0.753, 0.9649], ["O", 0.7659, 0.3612, 0.9066], ["O", 0.1679, 0.2244, 0.8571], ["O", 0.1041, 0.714, 0.6287], ["Ca", 0.3172, 0.8342, 0.7218], ["O", 0.1971, 0.9109, 0.5788], ["O", 0.0799, 0.9972, 0.9097], ["Ca", 0.11, 0.3788, 0.8245], ["O", 0.6367, 0.7868, 0.7942], ["O", 0.3892, 0.3086, 0.911], ["Sr", 0.5433, 0.2053, 0.931]]}, "definitions": "The barrier for holes is the channel's valence edge less the insulator's, and that for electrons is the insulator's conduction edge less the channel's. By our own rule, the glass's valence edge passes over one filled level for every 20 anions, which in oxides usually puts it 0.2 to 0.7 eV under the highest, and with nitrogen can put it further. Its conduction edge passes over up to as many empty levels that are spread over fewer than ten atoms.", "notes_on_the_results": {"caveats": ["Half or more of this design's stacks partly crystallised, so its mean barriers aren't those of a wholly amorphous insulator."]}, "run_times": ["r²SCAN and HSE06 on the channel's crystal (4 atoms): 11 s on 16 vCPUs (Intel Xeon).", "melt, quench and vibrations of the glass with PET-MAD, 6 runs (110 atoms): 2,472 to 2,746 s each on 4 vCPUs (AMD EPYC).", "r²SCAN relaxation of the glass in the DFT code, 6 runs (110 atoms): 122 to 479 s each on 16 vCPUs (AMD EPYC, Intel Xeon).", "levels of the glass in the DFT code, once with HSE06 and twice with dielectric-dependent PBE0, 6 runs (110 atoms): 373 to 615 s each on 16 vCPUs (AMD EPYC, Intel Xeon).", "melt and quench of the insulator on the channel with PET-MAD, 10 runs (287 atoms): 620 to 2,067 s each on 16 vCPUs (AMD EPYC, Intel Xeon).", "r²SCAN relaxation of the stack in the DFT code, 10 runs (377 atoms): 573 to 1,447 s each on 16 vCPUs (AMD EPYC, Intel Xeon)."]}